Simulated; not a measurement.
{"formula": "Mg2Se3O8", "space_group": "C2/c", "property": "lattice thermal conductivity", "of": {"temperature_K": 600}, "method": {"name": "the phonons' Boltzmann equation with three-phonon, four-phonon and isotope scattering, and wave-like tunnelling between branches, on forces from r²SCAN", "program": "The DFT code, phono3py 4.13 and FourPhonon 1.3, with our own scripts for the force constants", "known_error": "In our tests near 300 K, some in PBEsol, crystals that were too anharmonic for this method or had imaginary modes came out at 0.3 to 4 times the measured value."}, "notes": ["The crystal is taken as perfectly ordered, and any mixing of its elements on one kind of site, as in a solid solution, would usually lower the conductivity, and greatly if their masses differ widely.", "An element's sites are numbered in the order in which the structure lists them.", "Wavevectors q are in the reciprocal axes of the conventional cell.", "The remaining notes are on the crystal's structure and ground state.", "The gap in r²SCAN is typically 20 to 30% too narrow, by our tests."], "caution": "Some of these results are doubtful; see the notes after them.", "structure": {"cell": {"a": 12.593, "b": 5.251, "c": 11.558, "beta": 100.65}, "sites": [["Mg", "8f", 0.2355, 0.1637, 0.3567], ["Se", "4e", 0, 0.8831, 0.25], ["Se", "8f", 0.1463, 0.1405, 0.0682], ["O", "8f", 0.0773, 0.0771, 0.344], ["O", "8f", 0.1129, 0.1378, 0.637], ["O", "8f", 0.2035, 0.3171, 0.1875], ["O", "8f", 0.2421, 0.4929, 0.4664]], "relaxed_in": "r²SCAN", "starting_structure": "a guess, made by putting other elements into another crystal's structure, and relaxing or resizing it with learned potentials"}, "values": {"conductivity_W_per_m_K": null}, "ground_state": {"method": "r²SCAN", "program": "dft", "energy_above_hull_meV_per_atom": 21, "magnetic_order": "none"}, "notes_on_the_results": {"notes": ["The conductivity isn't settled, since at 600 K the calculated widths of its phonons are on average 10.6% of their frequencies, and we trust this perturbation theory only up to 8%. The fitted force constants give no imaginary phonon.", "The solution itself came to 1.15 W/(m K), as a mean over directions. That and the figures below may be far off, and count as no values. In our tests, crystals that were too anharmonic mostly came out at 0.4 to 0.9 times their measured conductivities, but CuI at 4 times. The force constants were fitted to the forces in 70 randomly displaced supercells, with Born charges found by perturbation theory with r²SCAN.", "By direction, the solution came to 1.29 W/(m K) along a, 0.91 along b and 1.36 along c, and its principal values are 0.91, 0.98 and 1.56. The lowest lies along b.", "The heat capacity is 2.63 MJ/(m³ K). In displacements as large as classical thermal motion's, the cubic forces are 20% of the harmonic ones. The strongest bonds set that figure, which says little of a loosely held atom. Over all the modes, most of which carry little heat, the phonons' widths are on average 10.6% of their frequencies. Four-phonon collisions make 28% of the scattering of those that carry the heat.", "Half of the heat is carried by phonons below 54 cm⁻¹, and nine tenths below 295, in a spectrum that reaches 878. Half is carried by free paths of over 3.6 nm, in modes that hold 0.78% of the heat capacity. Half is carried by phonons that are faster than 2.5 km/s, and half by those that live longer than 1.3 ps. These medians follow whichever modes still carry the heat, so more scattering can raise them.", "By frequency, in steps of 50 cm⁻¹ from zero, the shares of the heat are 48, 22, 7, 4, 5, 4, 3, 1 and 1%, with 5% above 450. By branch, counted from the lowest at each wavevector, the first 6 carry 24, 17, 18, 4, 3 and 2%, and the other 72 together 32%.", "These are the 8 modes with the largest shares of the heat on this mesh of 270 wavevectors, each with its number of equivalent wavevectors, its frequency, speed and lifetime, and their joint share: branch 1 at q = (0, 0, 1/5), ×2, 16 cm⁻¹, 2.8 km/s, 26 ps, 4.6%; branch 3 at q = (0, 1/9, 0), ×2, 34 cm⁻¹, 4.3 km/s, 6.9 ps, 3.9%; branch 3 at q = (0, 0, 1/5), ×2, 30 cm⁻¹, 5.0 km/s, 5.3 ps, 3.0%; branch 2 at q = (0, 0, 1/5), ×2, 19 cm⁻¹, 3.3 km/s, 11 ps, 2.6%; branch 2 at q = (1/3, 0, −1/5), ×2, 31 cm⁻¹, 3.2 km/s, 6.5 ps, 2.3%; branch 1 at q = (0, 1/9, 1/5), ×4, 23 cm⁻¹, 2.6 km/s, 6.1 ps, 2.1%; branch 3 at q = (1/3, 0, 0), ×2, 42 cm⁻¹, 4.4 km/s, 2.7 ps, 2.0%; branch 1 at q = (0, 1/9, 0), ×2, 14 cm⁻¹, 2.0 km/s, 16 ps, 1.9%. The modes nearest Γ also stand for the longer waves that the mesh misses, so their shares, and those of the lowest frequencies, depend on the mesh. The four-phonon rates are sampled at random, so the lifetime and share of a mode that is scattered mostly that way can be far off.", "It would be 25% higher without four-phonon scattering, the same with one isotope of each element, and the same by relaxation times, which treat every collision as resisting the flow. Tunnelling between modes gives 58% of it, or 0.66 W/(m K), which is left out of the shares of the heat above. Our own correction for the longest sound waves, which phono3py's mesh samples poorly, gives 5% of the conductivity. In grains of 100 nm, whose walls scatter every phonon, it is 1.11 W/(m K), or 97% as much. That includes 0.66 W/(m K) of tunnelling, which was calculated again with the walls' scattering added to the modes' widths. Of the heat in those grains, tunnelling aside, half is carried below 57 cm⁻¹ and nine tenths below 309, and the lowest three branches carry 55%. With tunnelling, the conductivity within such a grain is 1.26 W/(m K) along a, 0.87 along b and 1.29 along c. Tunnelling isn't calculated again for the mean values without four-phonon scattering and with one isotope of each element, but is held at 0.66 W/(m K).", "By the fitted force constants, the lowest optical mode at Γ is 37 cm⁻¹, with 69% of its kinetic energy on Se (52% on Se1 and 17% on Se2) and 27% on O; and the lowest mode of the waves that double the cell, at the zone-boundary point q = (1, 0, 0), is 31 cm⁻¹, with 58% of its kinetic energy on Se (47% on Se2 and 11% on Se1), 30% on O and 12% on Mg. Under 40 cm⁻¹ the fit can be off by tens of cm⁻¹, and can hide a weak instability. A mode can be low because its atoms are heavy, so these shares needn't show which atom is held most loosely.", "At 600 K its phonons are strongly damped. Heat then also shifts their frequencies, which is left out, and can change the value by a third or more.", "A separate calculation of its harmonic spectrum, by frozen waves, found no imaginary mode at its own wavevectors.", "The remaining notes are on the crystal's structure and ground state.", "Learned potentials relaxed some other structures of this formula and put them higher, and DFT didn't calculate them, so one may still be lower."]}, "run_times": {"this_property": ["Drawing of randomly displaced supercells: 3 s on 4 vCPUs (AMD EPYC).", "r²SCAN single point, 72 runs: from 7 s (78 atoms, 4 k-points) to 36 s (130 atoms, 6 k-points) on 16 vCPUs, summing to 18 min.", "r²SCAN single point, 2 runs (78 atoms, 2 k-points): 13 s each on 4 vCPUs (AMD EPYC).", "r²SCAN DFPT permittivity and Born charges with their ground state (26 atoms, 24 k-points, further k-points of its own for the field's response): 18 s on 16 vCPUs (AMD EPYC).", "phono3py and FourPhonon, phonon Boltzmann transport with three-phonon scattering and randomly sampled four-phonon processes, after a fit of force constants to given forces (26 atoms, 270 three-phonon q-points): 9.7 min on 16 vCPUs (Intel Xeon).", "Together these used 7.4 vCPU-hours."]}}